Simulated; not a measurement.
{"formula": "LaCuGe2", "space_group": "Cmcm", "property": "Seebeck coefficient against doping and temperature", "of": {"carriers": "electrons"}, "method": {"name": "Boltzmann equation at a constant relaxation time, on r²SCAN's bands with spin–orbit coupling", "program": "The DFT code and BoltzTraP2 26.3.1", "known_error": "In our tests on six undoped semimetals at 300 K, it had the wrong sign in four, and missed the measured coefficients by 9 to 177 μV/K. In later tests with the DFT code on ScAs and WSi₂, whose bands overlap by over 1 eV, it had the right signs, and missed their small coefficients by up to 7 μV/K. Our only test on a doped crystal whose bands overlap by over 0.1 eV in r²SCAN was Cu₃SbSe₄, which is really a semiconductor, and there it missed measured coefficients by up to 340 μV/K."}, "notes": ["Each mass is that of one parabolic band with as many electrons and the same conductivity or Seebeck coefficient. Those are of the electrons alone, and count the undoped crystal's own among them.", "The values without an axis are for grains of all orientations side by side.", "While one sign of carrier conducts, the coefficient depends on how the relaxation time changes with energy, and not on its length. The second set of values has scattering in proportion to the density of states, which in doped crystals missed measurements by more, nearly always falling short, and sometimes had the wrong sign. Among undoped semimetals it had the measured sign in CoSi, NbP, NbAs, TaAs and ScAs, but on r²SCAN's bands not in Fe₂VAl.", "Doping only moves the Fermi level in the static crystal's bands, which is crude at 10²¹ per cm³. Phonon drag and polarons are left out, and whether the crystal can be so doped or so heated isn't calculated."], "caution": "Some of these results are doubtful; see the notes after them.", "structure": {"cell": {"a": 4.4, "b": 17.213, "c": 4.249}, "sites": [["La", "4c", 0, 0.1062, 0.25], ["Cu", "4c", 0, 0.3212, 0.25], ["Ge", "4c", 0, 0.4603, 0.25], ["Ge", "4c", 0, 0.7515, 0.25]], "relaxed_in": "r²SCAN", "starting_structure": "a calculated one from the Materials Project"}, "values": {"seebeck_coefficient_microvolt_per_K": null}, "ground_state": {"method": "r²SCAN", "program": "dft", "energy_above_hull_meV_per_atom": 0, "magnetic_order": "none"}, "notes_on_the_results": {"notes": ["The interpolation misses further points by about 23 meV, which is more than our check allows. So the figures are only a guide, and aren't counted as this crystal's values.", "The undoped crystal's own electrons and holes change the coefficient by 10 μV/K or more up to 10²¹ per cm³ at 300 K, up to 10²¹ at 600 K and up to 10²¹ at 900 K, and the second set's often at heavier doping and lower temperature too. Those values hang on the overlap, and on giving electrons and holes the same relaxation time. r²SCAN can close a real gap.", "The bands have an overlap of 0.71 eV, against an overlap of 0.82 eV without spin–orbit coupling. A narrow gap or an overlap can change much with the method, and these results with it. r²SCAN puts empty f bands too low and filled ones too high, so these results would be unreliable if the narrow f bands of La lay near a band edge, which this calculation doesn't tell.", "Within 0.3 eV of their bottom, the conduction bands have minima at a point near k = (0.17, 0, 0.17) (4 valleys), at a point near k = (0.35, 0.01, 0.02) (2 valleys, 0.03 eV higher), at a point near k = (0, 0.31, 0.35) (4 valleys, 0.07 eV higher), at a point near k = (0, 0.31, 0.44) (4 valleys, 0.08 eV higher) and further off at other points. Here k is in the reciprocal axes of the conventional cell. Valleys with a barrier of under 15 meV between them count as one.", "BoltzTraP2 interpolated the bands from 789 k-points that symmetry leaves distinct, and misses further points in and around the overlap by about 23 meV.", "If the real crystal has a gap, even HSE06 may leave it too narrow or closed, since the structure was relaxed without one, which can move the bonds that set it.", "The undoped values hang on the overlap, and the coefficient above all on the assumption that electrons and holes have the same relaxation time. At 300 K the two sets disagree even in its sign, so the bands alone don't settle it.", "The highest power factor is sought among the dopings of 10¹⁷ to 10²¹ per cm³ that give the coefficient the carriers' own sign, and leave the Fermi level within 0.5 eV of the overlap. At 300, 600 and 900 K it is still rising at one of those limits. At 300, 600 and 900 K its coefficient is under 100 μV/K in size, so the carriers' own conduction of heat would leave a poor thermoelectric."]}, "run_times": {"this_property": ["r²SCAN+SOC single point with band energies, 4 runs (8 atoms, 320 k-points): from 23 s (bands at 56 k-points) to 53 s (bands at 242 k-points) on 16 vCPUs (AMD EPYC), summing to 2.9 min.", "BoltzTraP2, band interpolation and Boltzmann transport (8 atoms, 11 bands, 789 irreducible k-points): 35 s on 4 vCPUs (AMD EPYC).", "BoltzTraP2, band interpolation and search for valleys (8 atoms, 11 bands, 789 irreducible k-points): 32 s on 4 vCPUs (AMD EPYC).", "Together these used 51 vCPU-minutes."]}}